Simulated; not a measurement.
{"formula": "HoPo", "space_group": "Fm-3m", "property": "Bader charges", "method": {"name": "r²SCAN+rVV10, with Bader's analysis of the density", "program": "our DFT code", "known_error": "In our tests on ten compounds of lanthanides with 4f in the core, our DFT code's charge on the lanthanide was 0.03 to 0.08 e higher than VASP's, and no other element's differed by more."}, "notes": ["A Bader charge is not an oxidation state: in a salt it's usually smaller, and in an alloy it also counts how the atoms share the space.", "Our own script averages the atoms' charges, and gives any maximum of the density on a bond between two like atoms of a non-metal or metalloid to those atoms.", "Electrons between the atoms, as in an electride, count as an atom's unless the density has a maximum there.", "The values leave out spin–orbit coupling.", "The remaining notes are on the crystal's structure and ground state.", "A real form can lie above another if it is made at high pressure or temperature. DFT can also misrank two forms, as r²SCAN puts rutile above anatase, and hcp Co above bcc.", "One compound that might be among its lowest competing phases, Ho₈Po₃ (structure by analogy, space group C2/m, with 44 atoms in its primitive cell), went uncalculated, so the energy above the hull may be too low.", "Nearly all the compounds of Po from which the hull is built are copies of like elements' compounds, so a missing competing phase is likelier than usual.", "Ho is calculated as trivalent, with its 4f electrons held in the core, so their moment and levels are left out. Its PAW file is pslibrary's, regenerated with an added f projector that was set by agreement with VASP.", "The ground state's values with spin–orbit coupling are our DFT code's without it, plus the changes that VASP finds in r²SCAN, since our DFT code can't add it with our PAW files that hold 4f electrons in the core."], "structure": {"cell": {"a": 6.242}, "sites": [["Ho", "4a", 0, 0, 0], ["Po", "4b", 0.5, 0.5, 0.5]], "relaxed_in": "r²SCAN+rVV10", "starting_structure": "a measured one from the Crystallography Open Database"}, "values": {"mean_charges_e": {"Ho": 1.48, "Po": -1.48}, "mean_basin_volumes_Å3": {"Ho": 19.0, "Po": 41.8}}, "ground_state": {"method": "r²SCAN+rVV10", "program": "our DFT code", "energy_above_hull_meV_per_atom": 81, "magnetic_order_without_4f_moments": "none"}, "notes_on_the_results": {"notes": ["The remaining notes are on the crystal's structure and ground state.", "The crystal lies 81 meV per atom above another structure of this formula, one built by analogy with a form of YTe, in space group P-6m2."]}, "run_times": {"this_property": ["Our DFT code, r²SCAN+rVV10 single point with Bader charges (2 atoms, 15×15×15 k-mesh): 7 s on 4 vCPUs (AMD EPYC)."]}}